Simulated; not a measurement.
{"formula": "Ba2PdBi5", "space_group": "I4mm", "property": "relaxed structure and formation energy", "method": {"name": "r²SCAN+rVV10", "program": "our DFT code"}, "notes": ["A learned potential took the relaxation's first steps, and DFT finished it. No distortion of lower symmetry was looked for, except any that an order of spins or orbitals brings, so the crystal may be unstable against one.", "The values with spin–orbit coupling rest on a further run, with no atom moved. All the others leave it out. In our tests on six compounds, our DFT code and VASP differed by 0.01 eV per atom on average in the coupling's effect on the formation energy.", "The hull is built from a list of measured and predicted phases of these elements, in the same method. Most of those were relaxed by a learned potential and then loosely by DFT, which in a few left the potential's cell as it was.", "In our tests the cohesive energies of 22 transition metals missed by 0.4 eV per atom on average, and a compound carries its elements' errors in proportion.", "Without spin–orbit coupling, which lowers free atoms of Tl, Pb, Bi and Po, the cohesive energy is too high.", "The states at the Fermi level are averaged over about 0.1 eV.", "A label such as Bi1 counts that element's sites, in the structure's order.", "The formation energy is relative to bcc Ba, fcc Pd (ferromagnetic in r²SCAN+rVV10, unlike the real metal; the moments lower that metal by about 10 meV per Pd atom) and rhombohedral Bi.", "Our list of phases has no other structure of this formula, so none was compared."], "values": {"formation_energy_eV_per_atom": -0.579, "energy_above_hull_meV_per_atom": 112, "cohesive_energy_eV_per_atom": 3.28, "band_gap_eV": 0.0, "states_at_fermi_level_per_eV_per_atom": 0.4, "unenhanced_sommerfeld_coefficient_mJ_per_K2_per_mol_of_atoms": 0.93, "density_g_per_cm3": 8.68, "volume_Å3_per_atom": 34.1, "magnetic_order": "none", "formation_energy_with_spin_orbit_eV_per_atom": -0.59, "band_gap_with_spin_orbit_eV": 0.0, "states_at_fermi_level_with_spin_orbit_per_eV_per_atom": 0.44, "dimensions_of_bonding": 3, "is_polar": true, "nearest_neighbours_Å": {"Pd–Bi": 2.76, "Ba–Bi": 3.6}, "neighbours": {"Ba": "10 Bi (2 at 3.60, 4 at 3.67 and 4 at 3.70 Å) and 2 Pd at 4.05 Å", "Pd": "5 Bi (4 at 2.76 and 1 at 2.95 Å) and 4 Ba at 4.05 Å", "Bi1": "1 Pd at 2.95 Å, 4 Bi at 3.45 Å and 4 Ba at 3.60 Å", "Bi2": "1 Pd at 2.76 Å, 3 Bi (2 at 3.38 and 1 at 3.45 Å) and 4 Ba (2 at 3.67 and 2 at 3.70 Å)"}, "lowest_mixture_of_other_formulas": [{"formula": "BaBi2", "space_group": "P2_1/m", "share_of_atoms": 0.562, "formation_energy_eV_per_atom": -0.817, "structure_is_by_analogy": true}, {"formula": "BaPdBi2", "space_group": "Cmcm", "share_of_atoms": 0.25, "formation_energy_eV_per_atom": -0.762, "structure_is_by_analogy": true}, {"formula": "PdBi2", "space_group": "Fm-3m", "share_of_atoms": 0.188, "formation_energy_eV_per_atom": -0.222, "structure_is_from": "Alexandria"}], "energy_above_that_mixture_meV_per_atom": 112}, "structure": {"cell": {"a": 7.129, "c": 10.737}, "sites": [["Ba", "4b", 0, 0.5, 0], ["Pd", "2a", 0, 0, 0.1782], ["Bi", "2a", 0, 0, 0.4531], ["Bi", "8c", 0.2369, 0.2369, 0.7479]], "relaxed_in": "r²SCAN+rVV10", "before_relaxation": {"source": "a calculated one from the Alexandria database", "space_group": "I4mm", "cell": {"a": 7.184, "c": 10.96}, "sites": [["Ba", "4b", 0, 0.5, 0], ["Pd", "2a", 0, 0, 0.181], ["Bi", "2a", 0, 0, 0.4635], ["Bi", "8c", 0.2367, 0.2367, 0.7473]]}}, "notes_on_the_results": {"notes": ["The PdBi₂ in the mixture lies 8 meV per atom below a measured form, which is in space group C2/m (COD 9012855).", "No moments survive from a start with parallel spins."], "on_the_method": {"known_error": "On compounds with a large volume per atom in our tests, it missed measured formation enthalpies by 0.06 eV per atom and volumes by 1.7% on average. Its competing phases and elements may have used any of our builds. Put on one zero, their energies agreed within 0.13 meV per atom in nine of ten, but about one magnetic run in fifty ended in another state."}}, "run_times": {"relaxation_and_ground_state": ["The learned potential PET-MAD, first guess at the structure, which DFT may not use (8 atoms): 10 s on 4 vCPUs (AMD EPYC).", "Our DFT code, r²SCAN+rVV10 single point, 4 runs (8 atoms): from 17 s (5×5×5 k-mesh, light settings) to 52 s (7×7×7 k-mesh) on 4 vCPUs (Intel Xeon), summing to 2.3 min.", "Our DFT code, r²SCAN+rVV10 relaxation (8 atoms, 144 k-points, 6 steps): 16 s on 16 vCPUs (Intel Xeon).", "Our DFT code, r²SCAN+rVV10 single point with band energies (8 atoms, 200 k-points, bands at 94 k-points): 16 s on 16 vCPUs (Intel Xeon).", "Our DFT code, r²SCAN+rVV10 single point with density of states (8 atoms, 75 k-points, 600-point k-mesh for the density of states): 42 s on 4 vCPUs (Intel Xeon).", "Our DFT code, r²SCAN+rVV10+SOC single point with density of states (8 atoms, 75 k-points, 600-point k-mesh for the density of states): 44 s on 16 vCPUs (Intel Xeon).", "Together these used 33 vCPU-minutes."]}}